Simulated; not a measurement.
{"formula": "RbBiCdSe3", "space_group": "P2_1/m", "property": "orbital make-up of the electronic states", "method": {"name": "r²SCAN+rVV10, with Löwdin's projections of the states", "program": "our DFT code", "known_error": "In our tests on 61 crystals, our DFT code and VASP agreed within 0.05 eV on a centre and 1 point on a share nine times in ten, but another choice of orbitals often changes a share by 10 to 60% of itself, and typically moves a centre by 0.1 eV, or by 0.3 for an early metal's d and 0.7 for a metal's p."}, "notes": ["Our DFT code projects the states on free atoms' orbitals, made orthogonal by Löwdin's method, and our own script averages over energy, so counts and shares are approximate.", "A shell's centre is the mean energy of the middle 80% of its filled states, over all its element's atoms, and its marks are the means around their 10% and 90% points. Its count includes its share of the bonds, so a formally empty shell has one too.", "In our tests against measurement (in arXiv:1505.05245 and arXiv:2007.11150), r²SCAN put the d states of Zn and Cd 1.6 to 3.2 eV too high.", "Energies are from the valence-band top, and states are counted down to −17 eV. A shell may have gaps between its marks, so its centre is a mean and needn't be a level. Weight in a distant band can pull a mark far out, and the centre too.", "The shares of the highest filled and the lowest empty state are means over any states that are degenerate with them. Those within 0.3 eV can differ, since a flatter band nearby can outweigh that state.", "The rest of the states lies in shells that aren't named, such as most elements' outer s, or in no orbital, as between the atoms. Most metals' empty p shells aren't projected on, so their neighbours' counts and shares take in part of that weight.", "These states are calculated without spin–orbit coupling, which would split Bi 6p, Rb 4p and Se 4p.", "The remaining notes are on the crystal's structure and ground state.", "Without spin–orbit coupling, the gap in r²SCAN+rVV10 of a compound of Pb, Bi or Po can be far wider than the real one, as it is in PbTe and Bi₂Te₃.", "With spin–orbit coupling a gap in r²SCAN+rVV10 is usually too narrow, so it needn't be nearer the real one than the gap without."], "structure": {"cell": {"a": 9.221, "b": 4.307, "c": 10.068, "beta": 106.29}, "sites": [["Rb", "2e", 0.205, 0.25, 0.2438], ["Bi", "2e", 0.6687, 0.25, 0.1248], ["Cd", "2e", 0.0906, 0.25, 0.6139], ["Se", "2e", 0.1148, 0.25, 0.8808], ["Se", "2e", 0.5443, 0.25, 0.8435], ["Se", "2e", 0.7881, 0.25, 0.471]], "relaxed_in": "r²SCAN+rVV10", "starting_structure": "a calculated one from the Alexandria database"}, "values": {"filled_shells": {"Rb 4p": {"electrons_per_atom": 6.0, "centre_eV": -10.45, "lower_mark_eV": -10.5, "upper_mark_eV": -10.4}, "Bi 6s": {"electrons_per_atom": 2.0, "centre_eV": -9.81, "lower_mark_eV": -13.1, "upper_mark_eV": -3.3}, "Bi 6p": {"electrons_per_atom": 2.3, "centre_eV": null, "lower_mark_eV": null, "upper_mark_eV": -1.7}, "Cd 4d": {"electrons_per_atom": 10.0, "centre_eV": -7.92, "lower_mark_eV": -8.2, "upper_mark_eV": -7.7}, "Se 4p": {"electrons_per_atom": 4.9, "centre_eV": -1.59, "lower_mark_eV": -4.0, "upper_mark_eV": -0.4}}, "shares_within_0.3_eV_of_the_valence_band_top_percent": {"Se 4p": 86, "Bi 6s": 9, "Bi 6p": 1, "Cd 4d": 1, "the rest": 3}, "shares_within_0.3_eV_of_the_conduction_band_bottom_percent": {"Bi 6p": 61, "Se 4p": 16, "the rest": 23}, "shares_of_the_highest_filled_state_percent": {"Se 4p": 87, "Bi 6s": 9, "Bi 6p": 1, "Cd 4d": 1, "the rest": 2}, "shares_of_the_lowest_empty_state_percent": {"Bi 6p": 61, "Se 4p": 11, "the rest": 28}}, "ground_state": {"method": "r²SCAN+rVV10", "program": "our DFT code", "energy_above_hull_meV_per_atom": 21, "magnetic_order": "none"}, "notes_on_the_results": {"notes": ["Part of Bi 6p lies far down, among the s bands, which pull its lower mark down to −10.2 eV, and can pull its centre too, which comes out at −3.42 eV, so neither is given as a value.", "The highest energy at which Rb 4p holds most of the states is −10.36 eV, and the next band begins 0.20 eV above that."]}, "run_times": {"this_property": ["Our DFT code, r²SCAN+rVV10 single point with density of states (12 atoms, 54 k-points, 546-point k-mesh for the density of states): 40 s on 16 vCPUs (Intel Xeon)."]}}